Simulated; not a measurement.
{"formula": "SrGeWO6", "space_group": "P312", "property": "surface energy and band edges", "of": {"face": "(1 1 -2 0)", "termination": "half a plane of O, with half a plane of O at 0.58 Å and O at 1.00 Å beneath it as cut"}, "method": {"name": "r²SCAN on a slab, with HSE06 for the band edges that are marked so", "program": "dft", "known_error": "In our tests on ten faces, ionisation energies were on average 0.4 eV off in HSE06 and 0.8 in r²SCAN, and up to 1.1 and 1.7 too low (MgO), and seven faces' affinities 0.3 and 0.4 eV off on average, and up to 0.9 and 1.2; the surface energy is untested."}, "notes": ["The band edges are the crystal's own, and leave out the face's states in the gap.", "The cut isn't flat, but goes round some atoms.", "The cut breaks 8.5 Ge–O (1.90 Å) and 8.5 Sr–O (2.55 Å) bonds per nm², for the two new faces together.", "The slab is bare and stoichiometric. A learned potential (PET-OMat) chose its cut and starting positions, from which r²SCAN relaxed it, with its middle held. A reconstruction may have been missed.", "The values leave out spin–orbit coupling.", "The remaining notes are on the crystal's structure and ground state.", "In a wide-gap oxide of Ti, V, Nb, Ta, Mo or W, the gap in r²SCAN is typically 0 to 15% below the measured edge of absorption, by our tests."], "caution": "Some of these results are doubtful; see the notes after them.", "values": {"surface_energy_J_per_m2": 0.97, "ionisation_energy_eV": 8.26, "electron_affinity_eV": 5.26, "ionisation_energy_hse06_eV": 9.07, "electron_affinity_hse06_eV": 5.02, "gap_at_face_eV": 2.25, "filled_surface_states_above_valence_top_eV": 0.75, "tensile_surface_stress_averaged_over_directions_N_per_m": -0.9, "outer_atoms_move_out_from_slab_middle_A": {"O": -0.34}}, "structure": {"cell": {"a": 5.102, "c": 5.355}, "sites": [["Sr", "1a", 0, 0, 0], ["Ge", "1d", "1/3", "2/3", 0.5], ["W", "1f", "2/3", "1/3", 0.5], ["O", "6l", 0.0035, 0.3885, 0.6994]], "relaxed_in": "r²SCAN", "starting_structure": "a calculated one from the Open Quantum Materials Database", "slab": {"atoms": 54, "thickness_A": 15.3, "surface_cell": {"a": 5.36, "b": 8.84, "gamma": 90.0}}}, "ground_state": {"method": "r²SCAN", "program": "dft", "energy_above_hull_meV_per_atom": 90, "magnetic_order": "none"}, "notes_on_the_results": {"notes": ["Another cut of this face, which the learned potential puts about as low or lower, wasn't calculated to the end or failed a check."]}, "run_times": {"this_property": ["The learned potential PET-OMat, first guess at the structure, which DFT may not use (9 atoms): 8 s on 4 vCPUs (Intel Xeon).", "The learned potential PET-OMat, screening and relaxations of candidate slabs, 4 runs (at most 128 atoms): from 93 s (1 face) to 9.1 min (13 faces) on 16 vCPUs (AMD EPYC), summing to 15 min.", "r²SCAN relaxation in a fixed cell, 7 runs (cell with vacuum): from 32 s (36 atoms, 6 k-points, 11 steps) to 1.9 min (54 atoms, 6 k-points, 11 steps) on 16 vCPUs, summing to 7.6 min.", "r²SCAN single point, 11 runs: from 17 s (36 atoms, 12 k-points, cell with vacuum) to 3.2 min (45 atoms, 88 k-points, cell with vacuum) on 16 vCPUs, summing to 8.8 min.", "r²SCAN single point, 6 runs: from 8 s (9 atoms, 120 k-points) to 26 s (54 atoms, 4 k-points, cell with vacuum) on 4 vCPUs (AMD EPYC), summing to 1.8 min.", "r²SCAN single point with band energies, 3 runs (cell with vacuum): from 58 s (54 atoms, 12 k-points, bands at 22 k-points) to 1.8 min (81 atoms, 9 k-points, bands at 16 k-points) on 16 vCPUs (Intel Xeon), summing to 4.4 min.", "r²SCAN single point with band energies (9 atoms, 4×4×4 k-mesh, bands at 1 k-point): 8 s on 4 vCPUs (AMD EPYC).", "HSE06 single point with band energies (9 atoms, 4×4×4 k-mesh, bands at 1 k-point): 17 s on 16 vCPUs (AMD EPYC).", "HSE06 single point, 3 runs (cell with vacuum): from 59 s (54 atoms, 4 k-points) to 1.8 min (54 atoms, 6 k-points) on 16 vCPUs, summing to 3.9 min.", "Together these used 11 vCPU-hours.", "These runs were for 5 cuts of its faces together."]}}